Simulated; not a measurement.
{"formula": "Ca2Cu4GeSi3", "space_group": "P-4m2", "property": "optical response and colour of a metal", "method": {"name": "r²SCAN", "program": "dft", "known_error": "In our tests on 21 metals, its reflectance near 633 nm missed the measured one by 4 percentage points in the median, but by 19 to 28 in copper, TiN and AuAl₂, and in an earlier test by 38 in VN."}, "notes": ["The spectrum is that of independent particles, without local fields or spin–orbit coupling. The free electrons' damping isn't calculated, but taken as 0.1 eV. The transitions between bands are smeared by 0.1 eV, and their lifetimes, which would smooth peaks and dips, are left out.", "A reflectance is a flat surface's at normal incidence, and the colour is that of its mirror reflection in daylight. They and ε are means over polarisations. The film is free-standing and has that mean ε, and the sunlight is AM1.5G. The sphere is far smaller than the wavelength, and a value for a range is a mean over photon energy. The dip is the lowest clear local minimum from 390 to 750 nm, and its place is only rough.", "r²SCAN puts the filled d bands of Cu too high, so any transitions from them begin too low, in a true metal by some tenths of an eV.", "The lowest plasmon is taken as the first energy at which ε₁ rises through zero with an ε₂ under 2, or under 5 if that zero is sharp. The strongest peak of energy loss can lie far higher. Over 8 eV ε₁ often grazes zero, so the plasmon can be many eV wide, and another zero could have counted. Its energy hasn't been tested against measurement."], "values": {"unscreened_plasma_energy_of_free_electrons_eV": 6.1, "least_unscreened_plasma_energy_over_polarisations_eV": 5.55, "polarisation_of_plasmon_and_onset": "across c", "lowest_plasmon_eV": 14.76, "interband_onset_eV": null, "reflectance_percent": {"450 nm": 34, "550 nm": 53, "633 nm": 66, "650 nm": 67}, "permittivity_at_633_nm": {"ε1": -9.6, "ε2": 10}, "dip_in_reflectance": {"wavelength_nm": 460, "reflectance_percent": 33}, "interband_ε2": {"0.5 eV": 46, "0.75 eV": 28, "1 eV": 17, "1.25 eV": 16, "1.5 eV": 17, "2 eV": 9.0, "3 eV": 11, "5 eV": 8.2}, "plasmonic_quality_−ε1/ε2_at_633_nm": 0.94, "colour_CIELAB": {"L*": 78, "a*": 6, "b*": 21, "C*": 21}, "sunlight_absorbed_by_an_opaque_piece_percent": 35, "daylight_through_a_10_nm_film_percent": 46, "width_of_hyperbolic_range_eV": 0.0, "absorption_of_a_small_sphere_in_water_um2_per_um3": {"400 to 700 nm": 25, "700 to 1350 nm": 5.3}, "mean_interband_ε2_from_800_to_2500_nm": 23}, "structure": {"cell": {"a": 4.037, "c": 10.03}, "sites": [["Ca", "2g", 0, 0.5, 0.2444], ["Cu", "1a", 0, 0, 0], ["Cu", "1b", 0.5, 0.5, 0], ["Cu", "2g", 0, 0.5, 0.6376], ["Ge", "1c", 0.5, 0.5, 0.5], ["Si", "1d", 0, 0, 0.5], ["Si", "2g", 0, 0.5, 0.8724]], "relaxed_in": "r²SCAN", "starting_structure": "a calculated one from the Alexandria database"}, "ground_state": {"method": "r²SCAN", "program": "dft", "energy_above_hull_meV_per_atom": 64, "magnetic_order": "none"}, "notes_on_the_results": {"notes": ["The free electrons' plasma energy is 6.10 eV (6.3 across c and 5.6 along c). The plasmon is given for light polarised across c, where the crystal conducts best. That polarisation's ε₁ first rises through zero at 2.63 eV, but with an ε₂ of 7.2 that is too damped to count as a plasmon. The lowest zero that is sharp, or has little loss, is the plasmon at 14.76 eV.", "Up to 8 eV, the mean ε₂ of the transitions between bands has a local peak of 12 at 3.2 eV. For light polarised across c, the ε₂ of the transitions between bands is already over 1 at 0.3 eV, the lowest energy that is looked at, so no onset is given. A clear window, in which it stays under 1 just above the plasmon, is looked for only where the plasmon lies under 5 eV.", "At 633 nm, by axis, ε is −12 + 12i across c and −4.9 + 6.1i along c. Depending on the polarisation, it reflects 70% across c and 57% along c, a contrast of 13 points.", "Between 0.5 and 5 eV, a small sphere of it in water absorbs with its most prominent peak at 2.36 eV, where its cross-section for each volume is 34 μm² per μm³ and ε is −4.0 + 7.1i for the polarisation that absorbs most. By 5 eV that cross-section has risen further, to 65. The sphere's plasmon needs ε₁ near −3.5 and a small ε₂.", "From 3.15 eV to 4.29 eV, ε₁ is negative for one polarisation and positive for another, and that is the widest of several such stretches. But to count as hyperbolic it has to be larger in size than ε₂ in both, and no such range is 0.05 eV wide. Within that stretch it comes nearest at 3.44 eV, where ε is −1.3 + 11i across c and 3.5 + 10i along c."]}, "run_times": {"this_property": ["r²SCAN single point with independent-particle optics (10 atoms, 384 k-points, 192-point k-mesh for the optics, 123 bands, k·p interpolation between the k-points): 52 s on 4 vCPUs (AMD EPYC)."]}}